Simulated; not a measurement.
{"formula": "Mg2GeO4", "space_group": "Imma", "property": "effective masses", "method": {"name": "r²SCAN without spin–orbit coupling or phonons, as the bare bands' conductivity masses, averaged over each edge's carriers at 300 K", "program": "The DFT code and BoltzTraP2 26.3.1", "known_error": "We have no test on bands as narrow as its holes', whose masses depend strongly on the functional, and whose real carriers often hop as small polarons, while in our tests the electrons' masses of 12 semiconductors were 8% off HSE06's."}, "notes": ["A carrier's mass is the harmonic mean over directions.", "The distance to the next band is the least at one k-point, among the states within 0.1 eV of the edge.", "Coordinates of k are in the reciprocal axes of the conventional cell.", "The remaining notes are on the crystal's structure and ground state.", "The gap in r²SCAN is typically 20 to 30% too narrow, by our tests."], "structure": {"cell": {"a": 5.891, "b": 5.871, "c": 8.355}, "sites": [["Mg", "4c", 0.25, 0.25, 0.25], ["Mg", "4e", 0, 0.25, 0.6396], ["Ge", "4a", 0, 0, 0], ["O", "8h", 0, 0.0141, 0.2208], ["O", "8i", 0.2221, 0.25, 0.0007]], "relaxed_in": "r²SCAN", "starting_structure": "a guess, made by putting other elements into another crystal's structure, and relaxing or resizing it with learned potentials"}, "values": {"electron_mass_mₑ": 0.35, "electron_masses_by_direction_mₑ": {"along b": 0.31, "along c": 0.35, "along a": 0.37}, "electron_density_of_states_mass_mₑ": 0.34, "effective_density_of_conduction_states_at_300_K_per_cm3": 5e+18, "conduction_bottom_at": "Γ", "distance_to_the_next_conduction_band_eV": 1.59, "hole_mass_mₑ": 4.1, "hole_masses_by_direction_mₑ": {"along a": 1.9, "along c": 7.3, "along b": 13}, "hole_density_of_states_mass_mₑ": 7.5, "effective_density_of_valence_states_at_300_K_per_cm3": 5.2e+20, "valence_top_at": "near k = (0, 0, 0.48)", "distance_to_the_next_valence_band_eV": 0.06}, "ground_state": {"method": "r²SCAN", "program": "dft", "energy_above_hull_meV_per_atom": 52, "magnetic_order": "none"}, "notes_on_the_results": {"notes": ["The remaining notes are on the crystal's structure and ground state.", "The crystal lies 52 meV per atom above another structure of this formula, a measured one (COD 9010486) in space group Fd-3m."]}, "run_times": {"this_property": ["r²SCAN single point with band energies, 3 runs (14 atoms, 72 k-points): from 5 s (bands at 1 k-point) to 14 s (bands at 64 k-points) on 4 vCPUs (AMD EPYC), summing to 31 s.", "r²SCAN single point with band energies, 4 runs (14 atoms, 72 k-points): from 9 s to 13 s (both of those: bands at 320 k-points) on 16 vCPUs (AMD EPYC), summing to 44 s.", "BoltzTraP2, band interpolation and Boltzmann transport (14 atoms, 6 bands, 643 irreducible k-points): 28 s on 4 vCPUs (AMD EPYC).", "Together these used 16 vCPU-minutes."]}}